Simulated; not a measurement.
{"formula": "La2Pd4CuAs3", "space_group": "P-4m2", "property": "plasma frequency and Fermi velocity", "method": {"name": "r²SCAN", "program": "The DFT code and BoltzTraP2 26.3.1", "known_error": "In our tests on 28 metals, its plasma frequencies missed the measured ones by 13% in the median and were mostly too high, most of all in the magnets Fe and FeSn, at 1.7 and 2.6 times the measured."}, "notes": ["BoltzTraP2 interpolated the bands from 276 irreducible k-points. The sums over the Fermi surface are at 300 K, without spin–orbit coupling. The plasma frequency is Drude's, unscreened. All electrons are taken to have one mean free path λ, which isn't calculated. Correlations that make electrons heavier are left out."], "values": {"plasma_frequency_eV": 3.47, "rms_fermi_velocity_1e5_m_per_s": 5.01, "resistivity_times_mean_free_path_1e-16_ohm_m2": 21.2, "lowest_plasma_frequency_eV": 1.97, "highest_plasma_frequency_eV": 4.01, "resistivity_times_mean_free_path_along_best_axis_1e-16_ohm_m2": 15.9, "resistivity_times_mean_free_path_along_worst_axis_1e-16_ohm_m2": 62.5}, "structure": {"cell": {"a": 4.375, "c": 10.013}, "sites": [["La", "2g", 0, 0.5, 0.2481], ["Pd", "1a", 0, 0, 0], ["Pd", "1b", 0.5, 0.5, 0], ["Pd", "2g", 0, 0.5, 0.6176], ["Cu", "1c", 0.5, 0.5, 0.5], ["As", "1d", 0, 0, 0.5], ["As", "2g", 0, 0.5, 0.8637]], "relaxed_in": "r²SCAN", "starting_structure": "a calculated one from the Alexandria database"}, "ground_state": {"method": "r²SCAN", "program": "dft", "energy_above_hull_meV_per_atom": 40, "magnetic_order": "none"}, "notes_on_the_results": {"notes": ["The plasma frequency is 4.01 eV in the ab plane and 1.97 along c, with a root mean square of 3.47. On their own k-mesh, these sums have 0.35 states per eV and atom at the Fermi level.", "The resistivity times λ is 15.9 × 10⁻¹⁶ Ω m² in the ab plane and 62.5 along c, with a harmonic mean of 21.2."]}, "run_times": {"this_property": ["r²SCAN single point with band energies (10 atoms, 256 k-points, bands at 50 k-points): 27 s on 4 vCPUs (AMD EPYC).", "r²SCAN single point with band energies, 4 runs (10 atoms, 256 k-points): from 14 s (bands at 126 k-points) to 44 s (bands at 320 k-points) on 16 vCPUs (AMD EPYC), summing to 2.0 min.", "BoltzTraP2, band interpolation and Boltzmann transport, 3 runs (10 atoms, 5 bands): from 3 s (50 irreducible k-points) to 4 s (276 irreducible k-points) on 4 vCPUs (AMD EPYC), summing to 10 s.", "Together these used 35 vCPU-minutes."]}}